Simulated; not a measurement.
{"formula": "GeTe", "space_group": "R3m", "property": "a dopant's or impurity's charge states, levels and formation energy", "of": {"defect": "As on Te's site"}, "series": ["Guests on Te's site in GeTe (R3m)", "As on Te's site in different crystals"], "results": {"r²SCAN+rVV10": {"method": {"name": "r²SCAN+rVV10 supercell at one k-point, searched from several starting structures in PBEsol, corrected for its size, and set against HSE06's band edges, with the energies of the states that are stable or nearly so from a larger supercell of 100 atoms at four k-points", "program": "VASP 6.6.1 for the supercells and the alignment of the band edges, and our DFT code for the host's permittivities, gap in HSE06 and competing phases, with our own scripts for the search, the relaxations and the size correction", "known_error": "As it's run here, 23 levels of single acceptors were 0.20 eV from measured ones on average, or 48% of their mean depth, and mostly too deep. It gave no value for 1 more, which may be the harder ones. For impurities of all sorts it missed our pass mark in Ge, since it lacked over a fifth of the levels and it often mistook the change from one guest to another: 29 levels were 24% of the gap off on average, and mostly too high. The tests of the method as it's run here weren't blind: the calculation, and our rules for which values count, were refined after results on those cases had been seen, though nothing was fitted to them. With earlier builds and no larger supercell, a blind test missed our pass mark on 15 acceptors, whose depths were 0.20 eV from measured ones on average (75% of the mean depth), and mostly too large. Formation energies were checked only for 8 interstitial 3d metals in Si, and were 0.43 eV (16%) from measured ones on average, and mostly too low.", "formation_energies": "They are VASP's, all raised by 0.01 eV, which is our DFT code's difference from it on single points at a charge of −1, each with its own elements. That is because VASP's PAW files here are lighter."}, "values": {"host_band_gap_in_HSE06_eV": 0.72, "stable_charges": [0, -1], "transition_levels": [{"charges": "0/-1", "rests_on": "a hydrogen-like model with r²SCAN's band mass", "above_valence_band_eV": 0.0, "below_conduction_band_eV": 0.72, "kind": "shallow acceptor"}], "formation_energy_with_fermi_level_at_valence_band_top_eV": {"0": 0.59, "-1": 0.59}, "formation_energy_with_fermi_level_in_mid_gap_eV": 0.23, "growth_for_these_energies": {"favours_the_defect": "most", "chemical_potentials_from_elements_at_0_K_eV": {"As": -0.07, "Te": -0.04}, "in_equilibrium_with": ["solid GeAs from the Materials Project"]}}, "bader_charges": {"method": "Bader's partition of r²SCAN+rVV10's density in our DFT code, on VASP's structures and spins, in units of e. They are usually much smaller than formal charges.", "by_the_cell's_charge": {"−1": {"guest": -0.58, "atom_that_it_replaces": -0.39, "nearest_neighbours": [{"element": "Ge", "count": 6, "mean_charge": 0.37, "in_the_perfect_crystal": 0.39}]}}}, "second_code": {"method": "Our DFT code repeated the stable states in r²SCAN+rVV10 as single points on VASP's structures and spins, with its own PAW files and its own energies of the elements. It then searched each for a lower electronic state, with the spin free and the atoms held. The structures, the band edges, any change in a larger supercell and any hydrogen-like estimate are taken from the first calculation, so those aren't checked.", "formation_energy_from_the_elements_in_mid_gap": {"VASP_eV": 0.19, "dft_eV": 0.2, "difference_as_percent": 8.1}, "search_by_charge": {"−1": "It found no state more than 0.05 eV lower."}}}, "HSE06": {"method": {"name": "HSE06 supercell at one k-point, with the atoms relaxed from where r²SCAN+rVV10 left them after a search in PBEsol, and corrected for its size, with r²SCAN+rVV10's changes of energy in a larger supercell of 100 atoms at four k-points", "program": "Our DFT code, after the semilocal runs in VASP 6.6.1, with our own scripts for the search, the relaxations and the size correction", "known_error": "As it's run here, 22 levels of single acceptors were 0.12 eV from measured ones on average, or 29% of their mean depth. It gave no value for 2 more, which may be the harder ones. For impurities of all sorts it missed our pass mark in Ge, since it lacked over a fifth of the levels and it often mistook the change from one guest to another: 30 levels were 24% of the gap off on average, and mostly too high. The tests of the method as it's run here weren't blind: the calculation, and our rules for which values count, were refined after results on those cases had been seen, though nothing was fitted to them."}, "values": {"host_band_gap_eV": 0.72, "stable_charges": [0, -1], "transition_levels": [{"charges": "0/-1", "rests_on": "a hydrogen-like model with r²SCAN's band mass", "above_valence_band_eV": 0.0, "below_conduction_band_eV": 0.72, "kind": "shallow acceptor"}]}}, "DD-RSH-CAM": {"method": {"name": "DD-RSH-CAM supercell at one k-point, with the atoms relaxed from where r²SCAN+rVV10 left them after a search in PBEsol, and corrected for its size, with r²SCAN+rVV10's changes of energy in a larger supercell of 100 atoms at four k-points", "program": "Our DFT code, after the semilocal runs in VASP 6.6.1, with our own scripts for the search, the relaxations and the size correction", "known_error": "As it's run here, 20 levels of single acceptors were 0.53 eV from measured ones on average, or 122% of their mean depth, and mostly too deep. We count that as a miss. It gave no value for 4 more, which may be the harder ones. For impurities of all sorts it missed our pass mark in Ge, since it lacked over a fifth of the levels and it often mistook the change from one guest to another: 30 levels were 23% of the gap off on average, and mostly too high. The tests of the method as it's run here weren't blind: the calculation, and our rules for which values count, were refined after results on those cases had been seen, though nothing was fitted to them."}, "values": {"host_band_gap_eV": 0.54, "stable_charges": [0, -1], "transition_levels": [{"charges": "0/-1", "rests_on": "a hydrogen-like model with r²SCAN's band mass", "above_valence_band_eV": 0.0, "below_conduction_band_eV": 0.54, "kind": "shallow acceptor"}]}}}, "agreement": "The functionals r²SCAN+rVV10, HSE06 and DD-RSH-CAM agree that this defect can turn negative (an acceptor level), and that it is stable at a charge of 0 and −1. A level counts here however deep it is, and needn't dope the crystal. The one level that can be compared is (0/−1): r²SCAN+rVV10, HSE06 and DD-RSH-CAM make it shallow by the same hydrogen-like model, and differ by under 1% of the gap. These results aren't independent: the hybrids start from r²SCAN+rVV10's structures and spins, or from each other's, and try no other charge, and r²SCAN+rVV10 takes HSE06's band edges.", "formation_energy_from_the_elements_in_mid_gap": {"about": "The guest comes from its element at 0 K, and any atom that it replaces returns to its own, so no compound limits their chemical potentials. The Fermi level is in the middle of HSE06's gap, and each method has its own lowest charge there. The elements have r²SCAN's structures and magnetic orders in each method, but for weak moments and moves worth under 0.05 eV, and any change that r²SCAN found in a larger supercell is added in each. Unless it's noted otherwise, the r²SCAN and rev-vdW-DF2 values are VASP's, shifted by our DFT code's difference from it on single points in r²SCAN. The HSE06 value comes from the same code and supercells as its levels, with no dispersion forces. The rev-vdW-DF2 value comes from single points in VASP on r²SCAN's structures and spins, at each charge within 0.5 eV of the lowest in r²SCAN. HSE06's and rev-vdW-DF2's formation energies haven't been checked against measurements.", "r²SCAN+rVV10": {"program": "VASP, shifted towards our DFT code", "charge": -1, "energy_eV": 0.2}, "HSE06": {"program": "our DFT code", "charge": -1, "energy_eV": 0.23, "by_charge_with_fermi_level_at_valence_band_top_eV": {"−1": 0.59}}, "rev-vdW-DF2": {"program": "VASP, shifted towards our DFT code", "charge": -1, "energy_eV": 0.13}, "agreement": {"on_the_sign": "they agree", "spread_eV": 0.1, "spread_as_percent_of_the_mean_size": 54}}, "explaining_quantities": {"about": "These are for the first supercell, and the charges that came out stable, except those whose energy is only an estimate. Each functional relaxes from the last one's structure, and stops once it's predicted to gain under 8 meV more (16 in r²SCAN, after its first step), so distances may be a few hundredths of an Å off its own minimum, or still the last one's. One k-point can split bonds that should be equal, by as much as 6% for a soft centre in a narrow gap, and so a splitting of that size doesn't show a real distortion. A guest's move off its site may be false too. Orbitals are Kohn–Sham ones at the supercell's one k-point, which misses the band edges, and count from that functional's own valence-band top with no correction for the cell's charge, so they aren't transition levels. The nearest atoms needn't all be bonded.", "host_band_edges_on_r²SCAN+rVV10's_structure_with_the_mean_potentials_aligned": {"r²SCAN+rVV10": {"valence_band_top_eV": 0.0, "conduction_band_bottom_eV": 0.52}, "HSE06": {"valence_band_top_eV": -0.11, "conduction_band_bottom_eV": 0.61}}, "host_static_permittivity_in_r²SCAN_principal_values": [39.2, 105.8, 105.8], "r²SCAN+rVV10": {"moments_and_shares": "within VASP's atomic spheres", "nearest_atoms_of_the_replaced_atom_Å": {"Ge": [2.8, 2.86, 2.86, 3.17, 3.18, 3.23]}, "by_charge": {"-1": {"no_atom_moved_in_this_functional": true, "nearest_atoms_Å": {"Ge": [2.58, 2.63, 2.64, 2.98, 3.0, 3.08]}, "guest_off_its_site_Å": 0.07, "largest_move_of_a_host_atom_Å": 0.27, "the_cell's_moment_μB": 0, "highest_filled_orbital": {"eV": -0.37, "percent_on_the_guest": 3}, "lowest_empty_orbital": {"eV": 0.88, "percent_on_the_guest": 1}}}}, "HSE06": {"moments_and_shares": "Hirshfeld's and Voronoi's, in our DFT code", "nearest_atoms_of_the_replaced_atom_Å": {"Ge": [2.8, 2.86, 2.86, 3.18, 3.18, 3.23]}, "by_charge": {"-1": {"no_atom_moved_in_this_functional": true, "nearest_atoms_Å": {"Ge": [2.58, 2.63, 2.63, 2.99, 3.0, 3.08]}, "guest_off_its_site_Å": 0.07, "largest_move_of_a_host_atom_Å": 0.27, "the_cell's_moment_μB": 0, "highest_filled_orbital": {"eV": -0.43, "percent_on_the_guest": 3}, "lowest_empty_orbital": {"eV": 1.12, "percent_on_the_guest": 1}}}}, "DD-RSH-CAM": {"moments_and_shares": "Hirshfeld's and Voronoi's, in our DFT code", "nearest_atoms_of_the_replaced_atom_Å": {"Ge": [2.81, 2.87, 2.87, 3.17, 3.17, 3.22]}, "by_charge": {"-1": {"no_atom_moved_in_this_functional": true, "nearest_atoms_Å": {"Ge": [2.59, 2.64, 2.64, 2.97, 2.99, 3.07]}, "guest_off_its_site_Å": 0.07, "largest_move_of_a_host_atom_Å": 0.27, "the_cell's_moment_μB": 0, "highest_filled_orbital": {"eV": -0.42, "percent_on_the_guest": 3}, "lowest_empty_orbital": {"eV": 0.92, "percent_on_the_guest": 1}}}}}, "structure": {"host": {"relaxed_in": "r²SCAN+rVV10", "relaxed_by": "our DFT code", "cell": {"a": 4.171, "c": 10.808}, "sites": [["Ge", "3a", 0, 0, 0], ["Te", "3a", 0, 0, 0.4678]], "starting_structure": "a calculated one from the Materials Project"}, "defect_in_r²SCAN+rVV10": {"supercell_vectors_Å": [[0.0, 0.0, -10.808], [10.428, 6.021, -3.603], [0.0, -12.042, -3.603]], "the_16_nearest_atoms_from_the_guest_by_charge_Å": {"-1": [["Ge", 1.86, 1.08, -1.42], ["Ge", -0.03, -2.21, -1.42], ["Ge", -1.93, 1.09, -1.42], ["Ge", 1.95, -1.16, 1.92], ["Ge", -0.04, 2.3, 1.93], ["Ge", -2.06, -1.18, 1.96], ["Te", -2.08, -3.59, -0.05], ["Te", -4.16, 0.0, -0.05], ["Te", 2.09, -3.6, -0.07], ["Te", 4.17, 0.0, -0.06], ["Te", 2.08, 3.61, -0.05], ["Te", -2.08, 3.62, -0.06], ["Te", 0.0, -2.4, 3.52], ["Te", 2.09, 1.21, 3.51], ["Te", -2.08, 1.21, 3.52], ["Te", -2.07, -1.19, -3.66]]}}}, "notes": {"on all the methods": ["Charges from +1 to −1 were calculated, in a supercell of 50 atoms whose images lie 10.8 Å apart. There, at one mean-value k-point, away from Γ, VASP relaxed 21 defect structures with PBEsol, and then, with r²SCAN+rVV10, the best at each charge that the defect held. A relaxation stops, often at its first step in the second functional, once it is predicted to gain under 4 meV more in the first or 8 meV in the second (16 after its first step), and that gain is counted. One that runs out of steps may have up to 50 meV left. The size correction (after Kumagai and Oba) uses a static permittivity of 39 to 106 by axis. Of the structures in PBEsol, 4 began from random distortions, at a charge of −1. Where PBEsol left other forms near the best there, the lowest few were relaxed in r²SCAN+rVV10 too. Last, one in PBEsol began from the best structure of a nearby charge. That stage found no clearly lower state that is counted.", "Only the nearest neighbours are listed, so longer bonds may be left out.", "Every value leaves out spin–orbit coupling, which in r²SCAN+rVV10 narrows the host's gap by 0.10 eV (20%).", "The host was relaxed with its symmetry kept. On a coarser k-mesh that both codes took, VASP's gap with the supercell's PAW files differs from our DFT code's in HSE06 by −0.020 eV (−2.7%), and in DD-RSH-CAM by +0.030 eV (+5.5%).", "DD-RSH-CAM's share of exact exchange comes from the electronic permittivity in r²SCAN, and wasn't made self-consistent. Fitted to the screening in the random-phase approximation on r²SCAN's bands, its inverse range is 1.21 Å⁻¹.", "The search can still miss a lower structure. In 91 settled defects of a random sample, twelve further random starting structures at each charge that they held lowered the least energy at some Fermi level by over 0.1 eV in 11, in r²SCAN's first supercell. The median of those falls was 0.4 eV (17% of the gap), and the largest 1.9 eV. Counting unstable charges too, 27 of 424 states fell by over 0.1 eV. This record's values include no such further random structures.", "To scale any error here, 0.1 eV is 14% of this crystal's gap in HSE06. The tests and other runs of ours that the methods' notes cite mostly used earlier builds of the programs."], "on r²SCAN+rVV10": ["Aligned by the mean electrostatic potential, HSE06's valence-band top lies 0.11 eV below r²SCAN+rVV10's, and its conduction-band bottom 0.09 eV above r²SCAN+rVV10's, whose gap is 0.52 eV with the supercell's settings. Unless it is said below, a deep level stays put while those edges move, so its depth changes by that edge's shift.", "With r²SCAN+rVV10, VASP also relaxed the states that are stable or nearly so in a larger supercell, of 100 atoms whose images lie 14.0 Å apart, and corrected them likewise. That changed their energies by −0.04 eV at −1. In that cell they and the perfect crystal were last relaxed with four k-points in place of one, which by itself changed their energies by up to 0.01 eV. One k-point had distorted the perfect crystal there, by 0.06 Å (root mean square), which the four undid. The first supercell keeps such a distortion, of 0.04 Å in r²SCAN+rVV10, so its structures are less sure. The results include those changes, while the structures are the first cell's. Any other charge takes the change of the nearest one that was repeated. Counting from the valence-band top, the first cell alone gave (0/−1) shallow, under 0.01 eV from the valence-band top by a hydrogen-like model.", "The level (0/−1) is shallow: no deeper state of its hole was found by a search that began in PBEsol, and a hydrogen-like model with a calculated band mass of 0.18 free-electron masses binds it by under 0.01 eV.", "At a charge of −1, it has 6 Ge at 2.58 to 3.08 Å, where Te had 6 Ge at 2.81 to 3.23 Å.", "With the Fermi level at the valence-band top, the formation energy is 1.63 eV at a charge of +1. By these runs that charge is never stable, and in a larger cell the defect may not keep it.", "With the Fermi level less than 0.13 eV below the conduction-band bottom its energy is below zero, so it would form until it had pushed the Fermi level back.", "The chemical potentials rest on energies at 0 K in r²SCAN+rVV10, by our DFT code, of the elements, the host and any competing phases, each relaxed within its symmetry and searched for lower magnetic states in small cells. Those phases were picked from lists of known and predicted crystals by earlier calculations and learned potentials' estimates, so one may have been missed. Unmeasured cells that seem to be only the host with a little of the guest weren't counted.", "The formation energy depends only on the difference between the two chemical potentials, and other pairs may give the same."], "on HSE06": ["Our DFT code then relaxed the perfect cell and three of the defect's structures in HSE06, on the same lattice but without dispersion forces. The perfect cell's atoms moved by up to 0.01 Å, which gained 0.01 eV, and the defect's structures were given the same moves beforehand. The valence-band top and the gap of 0.72 eV are HSE06's by our DFT code for the crystal's own cell, whose atoms were relaxed likewise, but on a k-mesh and with its symmetry kept. That hardly changed the gap.", "At each structure's end our DFT code searched for a lower electronic state, with the net spin free. The atoms were held in that search, so it can miss a state that is lower only once they have moved. For the states that count it found none more than 0.03 eV lower.", "With r²SCAN+rVV10, VASP also relaxed the states that are stable or nearly so in a larger supercell, of 100 atoms whose images lie 14.0 Å apart, and corrected them likewise. That changed their energies by −0.04 eV at −1. In that cell they and the perfect crystal were last relaxed with four k-points in place of one, which by itself changed their energies by up to 0.01 eV. One k-point had distorted the perfect crystal there, by 0.06 Å (root mean square), which the four undid. The first supercell keeps such a distortion, of 0.04 Å in r²SCAN+rVV10, so its structures are less sure. HSE06 wasn't run in that cell, and its energies at those charges are given the same changes. Any other charge takes the change of the nearest one that was repeated.", "As the Fermi level rises through the gap, the defect's charge goes from 0 to −1. (0/−1) is shallow: no deeper state of its hole was found, and a hydrogen-like model with a calculated band mass of 0.18 free-electron masses binds it by under 0.01 eV. No positive state was found to be stable in the gap (though the crossing (+1/−1) lies only 0.43 eV inside the valence band).", "Counting from the valence-band top, the study from r²SCAN+rVV10's energies, in the same gap, has (0/−1) shallow, under 0.01 eV from the valence-band top by a hydrogen-like model.", "At a charge of −1, it has 6 Ge at 2.58 to 3.08 Å, where Te had 6 Ge at 2.81 to 3.24 Å.", "In HSE06 some of the charge is in a band at a charge of 0, so that state is left out.", "The defect's own relaxation in HSE06 gained 0.05 eV at +1 and 0.00 eV at −1.", "These further numbers aren't settled. A state at a charge of 0 isn't counted, since some of the charge is in a band. If it is counted, then by HSE06's own states, at +1, 0 and −1, (0/−1) lies 0.31 eV inside the valence band. The energy of so spread a hole depends on the cell. At its one k-point, the perfect crystal's highest filled level lies 0.47 eV below the valence-band top, and the hole gains up to 0.10 eV by exchange with itself.", "A shallow level's depth isn't the hybrid's own, since the model takes the mass and permittivity that the study in r²SCAN used."], "on DD-RSH-CAM": ["Our DFT code then relaxed the perfect cell and three of the defect's structures in DD-RSH-CAM, on the same lattice but without dispersion forces. The perfect cell's atoms moved by up to 0.01 Å, which gained 0.01 eV, and the defect's structures were given the same moves beforehand. The valence-band top and the gap of 0.54 eV are DD-RSH-CAM's by our DFT code for the crystal's own cell, whose atoms were relaxed likewise, but on a k-mesh and with its symmetry kept. That narrowed the gap by 0.01 eV. DD-RSH-CAM's share of exact exchange falls from 100% at short range to 3% at long range, which is the inverse of the crystal's electronic permittivity, and is half way between at 0.4 Å.", "At each structure's end our DFT code searched for a lower electronic state, with the net spin free. The atoms were held in that search, so it can miss a state that is lower only once they have moved. For the states that count it found none more than 0.03 eV lower.", "With r²SCAN+rVV10, VASP also relaxed the states that are stable or nearly so in a larger supercell, of 100 atoms whose images lie 14.0 Å apart, and corrected them likewise. That changed their energies by −0.04 eV at −1. In that cell they and the perfect crystal were last relaxed with four k-points in place of one, which by itself changed their energies by up to 0.01 eV. One k-point had distorted the perfect crystal there, by 0.06 Å (root mean square), which the four undid. The first supercell keeps such a distortion, of 0.04 Å in r²SCAN+rVV10, so its structures are less sure. DD-RSH-CAM wasn't run in that cell, and its energies at those charges are given the same changes. Any other charge takes the change of the nearest one that was repeated.", "As the Fermi level rises through the gap, the defect's charge goes from 0 to −1. (0/−1) is shallow: no deeper state of its hole was found, and a hydrogen-like model with a calculated band mass of 0.18 free-electron masses binds it by under 0.01 eV. No positive state was found to be stable in the gap (though the crossing (+1/−1) lies only 0.49 eV inside the valence band).", "Counting from the valence-band top, the study from r²SCAN+rVV10's energies, in HSE06's gap of 0.7 eV, has (0/−1) shallow, under 0.01 eV from the valence-band top by a hydrogen-like model.", "At a charge of −1, it has 6 Ge at 2.59 to 3.07 Å, where Te had 6 Ge at 2.82 to 3.22 Å.", "In DD-RSH-CAM some of the charge is in a band at a charge of 0, so that state is left out.", "The defect's own relaxation in DD-RSH-CAM gained 0.01 eV at +1 and 0.00 eV at −1.", "These further numbers aren't settled. A state at a charge of 0 isn't counted, since some of the charge is in a band. If it is counted, then by DD-RSH-CAM's own states, at +1, 0 and −1, (0/−1) lies 0.34 eV inside the valence band. The energy of so spread a hole depends on the cell. At its one k-point, the perfect crystal's highest filled level lies 0.46 eV below the valence-band top, and the hole gains up to 0.05 eV by exchange with itself.", "A shallow level's depth isn't the hybrid's own, since the model takes the mass and permittivity that the study in r²SCAN used."]}, "run_times": ["HSE06 single point, with a search for lower states, in our DFT code (50 atoms): 167 s on 8 vCPUs (AMD EPYC).", "HSE06 relaxation, with a search for lower states, in our DFT code (50 atoms): 144 s on 8 vCPUs (AMD EPYC).", "HSE06 band edges of the host in our DFT code (2 atoms): 6 s on 16 vCPUs (AMD EPYC).", "HSE06 relaxation of the host's own cell in our DFT code (2 atoms): 12 s on 8 vCPUs (AMD EPYC).", "HSE06 band edges of the host in our DFT code (2 atoms): 37 s on 8 vCPUs (Intel Xeon).", "HSE06 relaxation, with a search for lower states, in our DFT code, 3 runs (50 atoms): 12 to 18 s each on one H200.", "DD-RSH-CAM single point, with a search for lower states, in our DFT code (50 atoms): 220 s on 8 vCPUs (AMD EPYC).", "DD-RSH-CAM relaxation, with a search for lower states, in our DFT code (50 atoms): 124 s on 8 vCPUs (AMD EPYC).", "DD-RSH-CAM band edges of the host in our DFT code (2 atoms): 9 s on 16 vCPUs (AMD EPYC).", "DD-RSH-CAM relaxation of the host's own cell in our DFT code (2 atoms): 9 s on 8 vCPUs (AMD EPYC).", "DD-RSH-CAM band edges of the host in our DFT code (2 atoms): 42 s on 8 vCPUs (Intel Xeon).", "DD-RSH-CAM relaxation, with a search for lower states, in our DFT code, 3 runs (50 atoms): 16 to 17 s each on one H200.", "HSE06 single point of a reference in our DFT code, 2 runs (2 to 3 atoms): 22 to 28 s each on 8 vCPUs (AMD EPYC).", "r²SCAN+rVV10 single point, with a search for lower states, in our DFT code, 2 runs (50 atoms): 38 to 122 s each on 8 vCPUs (AMD EPYC, Intel Xeon).", "r²SCAN+rVV10 single point of a reference in our DFT code, 2 runs (2 to 3 atoms): 8 to 12 s each on 8 vCPUs (AMD EPYC, Intel Xeon)."]}